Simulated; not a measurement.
{"formula": "RhPtSn2", "space_group": "Pmc2_1", "property": "optical response and colour of a metal", "method": {"name": "r²SCAN", "program": "dft", "known_error": "In our tests on 21 metals, its reflectance near 633 nm missed the measured one by 4 percentage points in the median, but by 19 to 28 in copper, TiN and AuAl₂, and in an earlier test by 38 in VN."}, "notes": ["The spectrum is that of independent particles, without local fields or spin–orbit coupling. The free electrons' damping isn't calculated, but taken as 0.1 eV. The transitions between bands are smeared by 0.1 eV, and their lifetimes, which would smooth peaks and dips, are left out.", "A reflectance is a flat surface's at normal incidence, and the colour is that of its mirror reflection in daylight. They and ε are means over polarisations. The film is free-standing and has that mean ε, and the sunlight is AM1.5G. The sphere is far smaller than the wavelength, and a value for a range is a mean over photon energy.", "The lowest plasmon is taken as the first energy at which ε₁ rises through zero with an ε₂ under 2, or under 5 if that zero is sharp. The strongest peak of energy loss can lie far higher. Over 8 eV ε₁ often grazes zero, so the plasmon can be many eV wide, and another zero could have counted. Its energy hasn't been tested against measurement."], "values": {"unscreened_plasma_energy_of_free_electrons_eV": 4.1, "least_unscreened_plasma_energy_over_polarisations_eV": 3.11, "polarisation_of_plasmon_and_onset": "along a", "lowest_plasmon_eV": 15.59, "interband_onset_eV": null, "reflectance_percent": {"450 nm": 50, "550 nm": 52, "633 nm": 55, "650 nm": 55}, "permittivity_at_633_nm": {"ε1": 0.18, "ε2": 19}, "interband_ε2": {"0.5 eV": 19, "0.75 eV": 28, "1 eV": 37, "1.25 eV": 41, "1.5 eV": 23, "2 eV": 18, "3 eV": 14, "5 eV": 9.9}, "colour_CIELAB": {"L*": 78, "a*": 1, "b*": 3, "C*": 3}, "sunlight_absorbed_by_an_opaque_piece_percent": 44, "daylight_through_a_10_nm_film_percent": 26, "width_of_hyperbolic_range_eV": 0.0, "absorption_of_a_small_sphere_in_water_um2_per_um3": {"400 to 700 nm": 13, "700 to 1350 nm": 4.2}, "mean_interband_ε2_from_800_to_2500_nm": 31}, "structure": {"cell": {"a": 3.987, "b": 6.672, "c": 5.774}, "sites": [["Rh", "2a", 0, 0.0373, 0], ["Pt", "2b", 0.5, 0.4582, 0.0128], ["Sn", "2a", 0, 0.3294, 0.3071], ["Sn", "2b", 0.5, 0.1516, 0.7132]], "relaxed_in": "r²SCAN", "starting_structure": "a calculated one from the Open Quantum Materials Database"}, "ground_state": {"method": "r²SCAN", "program": "dft", "energy_above_hull_meV_per_atom": 19, "magnetic_order": "none"}, "notes_on_the_results": {"notes": ["The free electrons' plasma energy is 4.10 eV (5.2 along a, 3.7 along b and 3.1 along c). The plasmon is given for light polarised along a, where the crystal conducts best. That polarisation's ε₁ first rises through zero at 0.69 eV, but with an ε₂ of 41 that is too damped to count as a plasmon. The lowest zero that is sharp, or has little loss, is the plasmon at 15.59 eV.", "Up to 8 eV, the mean ε₂ of the transitions between bands has a local peak of 43 at 1.2 eV. For light polarised along a, the ε₂ of the transitions between bands is already over 1 at 0.3 eV, the lowest energy that is looked at, so no onset is given. A clear window, in which it stays under 1 just above the plasmon, is looked for only where the plasmon lies under 5 eV.", "At 633 nm, by axis, ε is −12 + 18i along a, 0.16 + 28i along b and 12 + 11i along c. Depending on the polarisation, it reflects 67% along a, 59% along b and 39% along c, a contrast of 28 points.", "The absorption of a small sphere of it in water has no strong, clear peak between 0.5 and 5 eV, but rises to 52 μm² per μm³ by 5 eV. The sphere's plasmon needs ε₁ near −3.5 and a small ε₂.", "From 1.18 eV to 3.77 eV, ε₁ is negative for one polarisation and positive for another, and that is the widest of several such stretches. But to count as hyperbolic it has to be larger in size than ε₂ in both, and no such range is 0.05 eV wide. Within that stretch it comes nearest at 1.96 eV, where ε is −12 + 18i along a, 0.12 + 28i along b and 12 + 11i along c.", "The remaining notes are on the crystal's structure and ground state.", "The crystal lies 19 meV per atom above another structure of this formula, one built by analogy with a form of IrPtSn₂, in space group P-3m1."]}, "run_times": {"this_property": ["r²SCAN single point with independent-particle optics (8 atoms, 400 k-points, 200-point k-mesh for the optics, 129 bands, k·p interpolation between the k-points): 1.9 min on 4 vCPUs (AMD EPYC)."]}}